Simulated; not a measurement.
{"formula": "CsAcMgTe3", "space_group": "P2_1/m", "property": "orbital make-up of the electronic states", "method": {"name": "r²SCAN+rVV10, with Löwdin's projections of the states", "program": "our DFT code", "known_error": "In our tests on 61 crystals, our DFT code and VASP agreed within 0.05 eV on a centre and 1 point on a share nine times in ten, but another choice of orbitals often changes a share by 10 to 60% of itself, and typically moves a centre by 0.1 eV, or by 0.3 for an early metal's d and 0.7 for a metal's p."}, "notes": ["Our DFT code projects the states on free atoms' orbitals, made orthogonal by Löwdin's method, and our own script averages over energy, so counts and shares are approximate.", "A shell's centre is the mean energy of the middle 80% of its filled states, over all its element's atoms, and its marks are the means around their 10% and 90% points. Its count includes its share of the bonds, so a formally empty shell has one too.", "Energies are from the valence-band top, and states are counted down to −12 eV, or −17 for Cs 5p, Ac 6d, Te 5s and Te 5p. A shell may have gaps between its marks, so its centre is a mean and needn't be a level. Weight in a distant band can pull a mark far out, and the centre too.", "The shares of the highest filled and the lowest empty state are means over any states that are degenerate with them. Those within 0.3 eV can differ, since a flatter band nearby can outweigh that state.", "The rest of the states lies in shells that aren't named, such as most elements' outer s, or in no orbital, as between the atoms. Most metals' empty p shells aren't projected on, so their neighbours' counts and shares take in part of that weight.", "The empty d shell of Cs isn't projected on, so the other atoms' shares take in part of that weight.", "The d shell of Ac is wide enough to take in part of the neighbours' states, so its weight in the filled states can be too high.", "The f shell of Ac is empty in the free atom, so its count is mixed in from other states, and its weight in the filled states depends much on the projection.", "These states are calculated without spin–orbit coupling, which would split Cs 5p and Te 5p.", "The remaining notes are on the crystal's structure and ground state.", "The gap in r²SCAN+rVV10 is typically 20 to 30% too narrow, by our tests.", "With spin–orbit coupling a gap in r²SCAN+rVV10 is usually too narrow, so it needn't be nearer the real one than the gap without."], "structure": {"cell": {"a": 10.425, "b": 4.776, "c": 10.926, "beta": 106.06}, "sites": [["Cs", "2e", 0.2054, 0.25, 0.2399], ["Mg", "2e", 0.081, 0.25, 0.6074], ["Ac", "2e", 0.6728, 0.25, 0.1388], ["Te", "2e", 0.105, 0.25, 0.8642], ["Te", "2e", 0.5351, 0.25, 0.8294], ["Te", "2e", 0.8087, 0.25, 0.4665]], "relaxed_in": "r²SCAN+rVV10", "starting_structure": "a calculated one from the Alexandria database"}, "values": {"filled_shells": {"Cs 5p": {"electrons_per_atom": 6.0, "centre_eV": -7.98, "lower_mark_eV": -8.1, "upper_mark_eV": -7.9}, "Ac 6d": {"electrons_per_atom": 1.9, "centre_eV": null, "lower_mark_eV": null, "upper_mark_eV": -0.7}, "Ac 5f": {"electrons_per_atom": 0.4, "centre_eV": -1.81, "lower_mark_eV": -9.3, "upper_mark_eV": -0.2}, "Te 5s": {"electrons_per_atom": 1.8, "centre_eV": -9.71, "lower_mark_eV": -10.4, "upper_mark_eV": -8.5}, "Te 5p": {"electrons_per_atom": 4.9, "centre_eV": -1.19, "lower_mark_eV": -2.6, "upper_mark_eV": -0.3}}, "shares_within_0.3_eV_of_the_valence_band_top_percent": {"Te 5p": 89, "Ac 5f": 6, "Ac 6d": 2, "the rest": 3}, "shares_within_0.3_eV_of_the_conduction_band_bottom_percent": {"Ac 6d": 69, "Te 5p": 9, "Ac 5f": 1, "the rest": 20}, "shares_of_the_highest_filled_state_percent": {"Te 5p": 87, "Ac 5f": 8, "Ac 6d": 3, "the rest": 2}, "shares_of_the_lowest_empty_state_percent": {"Ac 6d": 67, "Te 5p": 7, "Ac 5f": 1, "the rest": 25}}, "ground_state": {"method": "r²SCAN+rVV10", "program": "our DFT code", "energy_above_hull_meV_per_atom": 40, "magnetic_order": "none"}, "notes_on_the_results": {"notes": ["Part of Ac 6d lies far down, among the s bands, which pull its lower mark down to −9.5 eV, and can pull its centre too, which comes out at −2.27 eV, so neither is given as a value.", "The highest energy at which Cs 5p holds most of the states is −7.80 eV, and the next band begins 4.35 eV above that."]}, "run_times": {"this_property": ["Our DFT code, r²SCAN+rVV10 single point with density of states (12 atoms, 54 k-points, 432-point k-mesh for the density of states): 2.4 min on 16 vCPUs (Intel Xeon)."]}}